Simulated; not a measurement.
{"formula": "Tl4PbTe3", "space_group": "I4/mcm", "property": "relaxed structure and ground state", "method": {"name": "PBEsol", "program": "dft", "in_general": "The crystal is relaxed with density functional theory in a plane-wave PAW code, using PBEsol, a GGA functional, with spin. DFT starts from a learned potential's guess (PET-MAD or PET-OMat) where that lies near the starting structure, and from the starting structure too where the guess goes far. A few collinear magnetic orders are tried wherever a moment survives, and the relaxation keeps the starting symmetry unless such an order lowers it. All this is at 0 K, for perfectly ordered crystals, without zero-point energy, spin–orbit coupling, a Hubbard U or long-range dispersion forces."}, "structure": {"cell": {"a": 8.752, "c": 13.04}, "sites": [["Tl", "16l", 0.1462, 0.6462, 0.1603], ["Pb", "4c", 0, 0, 0], ["Te", "4a", 0, 0, 0.25], ["Te", "8h", 0.3381, 0.8381, 0]], "relaxed_in": "PBEsol", "starting_structure": "a measured one from the Crystallography Open Database", "before_relaxation": {"space_group": "I4/mcm", "cell": {"a": 8.849, "c": 13.059}, "sites": [["Tl", "16l", 0.1476, 0.6476, 0.162], ["Pb", "4c", 0, 0, 0], ["Te", "4a", 0, 0, 0.25], ["Te", "8h", 0.336, 0.836, 0]]}}, "values": {"volume_Å3_per_atom": 31.21, "density_g_per_cm3": 9.36, "formation_energy_eV_per_atom": -0.289, "band_gap_eV": 0.0, "magnetic_order": "none"}, "measured": ["Measured at an unlisted temperature: a = 8.849 Å and c = 13.059 Å (Inorganic Materials (USSR) 24, 1265, 1988; COD 1539243). The relaxed volume is 2.3% smaller. In the measured cell, the relaxed fractional coordinates put every atom within 0.03 Å of its measured place."], "notes_on_the_results": {"notes": ["Relaxed Tl₄PbTe₃: space group I4/mcm, 16 atoms in the primitive cell, 31.21 Å³ per atom, 9.36 g/cm³", "Neighbours: Tl has 5 Te (1 at 3.16, 2 at 3.41 and 2 at 3.55 Å) and 4 Tl (3 at 3.47 and 1 at 3.62 Å). Pb has 6 Te (2 at 3.26 and 4 at 3.28 Å) [PbTe₆ octahedron]. Te1 has 2 Pb at 3.26 Å and 8 Tl at 3.55 Å. Te2 has 6 Tl (2 at 3.16 and 4 at 3.41 Å) and 2 Pb at 3.28 Å. The shortest Tl–Pb distance is 3.95 Å.", "Formation energy: −0.289 eV per atom, from hcp Tl (space group P6_3/mmc), fcc Pb (space group Fm-3m) and trigonal Te (space group P3_121).", "Magnetism: no moments survive from a start with parallel spins.", "Band gap (PBEsol): none, or under 0.05 eV, as the valence and conduction bands touch or nearly do. The density of states at the Fermi level, averaged over about 0.1 eV, is under 0.02 per eV per atom."]}, "run_times": {"this_calculation": ["PBEsol single point, 4 runs (16 atoms): from 10 s (3×3×3 k-mesh, light settings) to 14 s (3×3×3 k-mesh, spin-polarised, light settings) on 4 vCPUs (Intel Xeon), summing to 52 s.", "PBEsol relaxation (16 atoms, 75 k-points, 6 steps): 14 s on 16 vCPUs (AMD EPYC).", "PBEsol single point with band energies, 4 runs (16 atoms, 75 k-points): from 17 s (bands at 10 k-points) to 40 s (bands at 31 k-points) on 4 vCPUs (Intel Xeon), summing to 1.9 min.", "PBEsol single point with band energies (16 atoms, 75 k-points, bands at 157 k-points): 33 s on 16 vCPUs (AMD EPYC).", "Together these used 24 vCPU-minutes."]}}